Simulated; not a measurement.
{"formula": "LaSc2MgAu4", "space_group": "R-3m", "property": "Bader charges", "method": {"name": "r²SCAN, with Bader's analysis of the density", "program": "our DFT code", "known_error": "In our tests on over 100 crystals, our DFT code's and VASP's mean charges of an element differed by 0.01 e in the median, and by about 0.3 e at most, in perchlorates, where our DFT code's match a calculation with all the electrons."}, "notes": ["A Bader charge is not an oxidation state: in a salt it's usually smaller, and in an alloy it also counts how the atoms share the space.", "Our own script averages the atoms' charges, and gives any maximum of the density on a bond between two like atoms of a non-metal or metalloid to those atoms.", "Electrons between the atoms, as in an electride, count as an atom's unless the density has a maximum there.", "The values leave out spin–orbit coupling."], "structure": {"cell": {"a": 4.718, "c": 26.618}, "sites": [["La", "3a", 0, 0, 0], ["Sc", "6c", 0, 0, 0.2364], ["Mg", "3b", 0, 0, 0.5], ["Au", "6c", 0, 0, 0.1255], ["Au", "6c", 0, 0, 0.3979]], "relaxed_in": "r²SCAN", "starting_structure": "a calculated one from the Alexandria database"}, "values": {"mean_charges_e": {"La": 1.6, "Sc": 1.63, "Mg": 1.59, "Au": -1.61}, "mean_basin_volumes_Å3": {"La": 22.7, "Sc": 11.5, "Mg": 5.8, "Au": 29.9}}, "ground_state": {"method": "r²SCAN", "program": "our DFT code", "energy_above_hull_meV_per_atom": 39, "magnetic_order": "none"}, "run_times": {"this_property": ["Our DFT code, r²SCAN single point with Bader charges (8 atoms, 578 k-points): 29 s on 4 vCPUs (AMD EPYC)."]}}